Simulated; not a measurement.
{"formula": "Ca2BiZrO6", "space_group": "R3", "property": "spontaneous polarisation and its reversal", "method": {"name": "r²SCAN, by the Berry phase along a path from a relaxed non-polar structure, at 0 K", "program": "Our DFT code, with our own scripts for that structure, the path, the branch and the barrier", "known_error": "No measurement tests this route's polarisation, but those of 22 ferroelectric phases were typically 28% from the measured ones in our tests."}, "notes": ["The polarisation by this route is the change from the reference, a non-polar structure halfway to the reversed crystal, on the one branch that the Berry phase follows over 7 points of a path from there to the crystal, which are interpolated and not relaxed. It is the charge that this route carries, and one that moves other atoms, or turns whole molecules, can give another size or the opposite sign.", "The reference was relaxed with its symmetry held, and is given with its own axes, origin and order of sites.", "The shifts of the crystal's sites run from the reference to the crystal, and are measured from the mean of the O atoms.", "The reference is the top of the path. Another route could be easier.", "The ideal field comes from the path's steepest slope of the energy against the polarisation, with the whole crystal turning over at once. Real crystals switch at far lower fields, by moving the walls between domains, if they don't break down first.", "The search went on to far references, which take a large shear, or a shift of over 1.2 Å for some atom or 0.56 Å as a root mean square.", "Of four far references that were found, DFT was given only the two that a learned potential, PET-OMat, chose after relaxing each itself. No value here is the potential's.", "References were sought only in the cell of the crystal's magnetic order. An antipolar order that needs a larger cell wasn't tried, and could lie far lower, even below the crystal.", "Where a cation has a lone pair, as Pb, Bi and Sn can, r²SCAN can greatly overstate the polar distortion, as it did in PbTiO₃ and Sn₂P₂S₆.", "Spin–orbit coupling, which the path leaves out, may narrow the gap along it, and if it closes the gap the polarisation doesn't hold.", "The remaining notes are on the crystal's structure and ground state.", "r²SCAN can choose the wrong magnetic order, or give one to a crystal that really has none."], "caution": "Some of these results are doubtful; see the notes after them.", "structure": {"cell": {"a": 5.75, "c": 14.775}, "sites": [["Ca", "3a", 0, 0, 0], ["Ca", "3a", 0, 0, 0.4982], ["Bi", "3a", 0, 0, 0.2203], ["Zr", "3a", 0, 0, 0.7187], ["O", "9b", 0.0596, 0.7178, 0.7833], ["O", "9b", 0.0677, 0.3693, 0.2874]], "relaxed_in": "r²SCAN", "starting_structure": "a calculated one from the Alexandria database"}, "values": {"spontaneous_polarisation_μC_per_cm2": null, "switching_barrier_upper_bound_meV_per_atom": 304, "polar_well_depth_upper_bound_meV_per_atom": null, "ideal_switching_field_upper_bound_MV_per_cm": 50.2, "polarisation_by_this_route_μC_per_cm2": 110, "its_components_along_the_axes_μC_per_cm2": {"c": -110}, "quanta_between_branches_μC_per_cm2": {"c": 168}, "shifts_along_the_polarisation_Å": {"Ca1": 0.59, "Ca2": 0.48, "Bi": 0.96, "Zr": 0.98, "O1": 0.03, "O2": -0.03}, "reference_band_gap_eV": 0.92, "reference_energy_above_the_crystal_meV_per_atom": 304, "reference_structure": {"space_group": "R32", "cell": {"a": 5.903, "c": 14.838}, "sites": [["Ca", "6c", 0, 0, 0.2453], ["Bi", "3a", 0, 0, 0], ["Zr", "3b", 0, 0, 0.5], ["O", "9d", 0.3558, 0, 0], ["O", "9e", 0.671, 0, 0.5]]}}, "ground_state": {"method": "r²SCAN", "program": "our DFT code", "energy_above_hull_meV_per_atom": 67, "magnetic_order": "antiferromagnetic"}, "repeats": [{"of": "a switching path", "report": ["Where the record gives no value, any figure that this repeat has for it isn't a value either.", "Spontaneous polarisation, by VASP with r²SCAN, on the crystal relaxed again in that code: 110 μC/cm², along −c. A non-polar structure, halfway to the reversed crystal, was relaxed with its symmetry held, and the Berry phase was followed over 7 points on a path from it to the crystal. The value is the charge that this route carries, and one that moves other atoms, or turns whole molecules, can give another size or the opposite sign.", "The reference, printed below with its own axes, origin and order of sites, has space group R32 and 14.91 Å³ per atom, and lies 302 meV per atom above the crystal (3018 per formula unit).", "{\"group\": \"R32\", \"cell\": {\"a\": 5.902, \"c\": 14.822}, \"sites\": [[\"Ca\", \"6c\", 0, 0, 0.2453], [\"Bi\", \"3a\", 0, 0, 0], [\"Zr\", \"3b\", 0, 0, 0.5], [\"O\", \"9d\", 0.3562, 0, 0], [\"O\", \"9e\", 0.6709, 0, 0.5]]}", "From the reference to the crystal, the crystal's sites move along the polarisation by Ca1 +0.59, Ca2 +0.48, Bi +0.96, Zr +0.99, O1 +0.03 and O2 −0.03 Å, measured from the mean of the O atoms.", "Barrier to reversal: 302 meV per atom, since the reference is the top of the path. Another route could be easier.", "Ideal switching field: 50.0 MV/cm, from the path's steepest slope of the energy against the polarisation, with the whole crystal turning over at once. Real crystals switch at far lower fields, by moving the walls between domains, if they don't break down first.", "It has a gap at every point that was calculated on the path, and the reference's gap in r²SCAN is 0.94 eV.", "Another reference, in space group R-3, lies 30.6 meV per atom above the crystal. It gives no polarisation, since it came out with no gap, or nearly none, which in a magnet may be a failing of the calculation.", "The lowest reference did relax, but we give no depth for the polar well where a calculation on its route failed or is in doubt.", "Only the references that set the first code's values were calculated."], "run_times": {"this_calculation": ["The learned potential PET-OMat, finite-difference Hessian to precondition DFT's relaxation, 4 runs (20 atoms): 8 to 12 s each on 4 vCPUs (AMD EPYC), summing to 37 s."]}}], "notes_on_the_results": {"notes": ["Those differ slightly, which adds to the error of any difference between the runs, and can by itself fail a check.", "The polarisation is given as this route's and not as the crystal's, since a path with a barrier of over 300 meV per atom doesn't show that a field could reverse the crystal.", "The path has a gap at every point that was calculated.", "Another reference, in space group R-3, lies 30.3 meV per atom above the crystal. It gives no polarisation, since it came out with no gap, or one under 0.15 eV, which in a magnet may be a failing of the calculation.", "The lowest reference did relax, but we give no depth for the polar well where a calculation on its route failed or is in doubt.", "A far one, in space group R32, lies 184 meV per atom above the crystal. It gives no polarisation, since it came out with no gap, or one under 0.15 eV, which in a magnet may be a failing of the calculation.", "The remaining notes are on the crystal's structure and ground state.", "In r²SCAN, a gap as narrow as this crystal's is often half the real one, or less.", "By the formula's charges, its Bi has a partly filled s shell, so in the real crystal those ions may split into two valences, and have no moments. In our tests the lowest forms of BaBiO₃, SrBiO₃ and BiO₂ had two Bi sites and no moments."]}, "run_times": {"this_property": ["Our DFT code, r²SCAN relaxation, 6 runs (20 atoms, spin-polarised): from 12 s (64 k-points, 2 steps) to 59 s (144 k-points, 2 steps) on 16 vCPUs, summing to 2.5 min.", "Our DFT code, r²SCAN single point, 5 runs (20 atoms, spin-polarised): from 17 s (196 k-points) to 59 s (320 k-points) on 16 vCPUs (AMD EPYC), summing to 2.4 min.", "Our DFT code, r²SCAN single point with band energies, 2 runs (20 atoms, 196 k-points, spin-polarised): 24 s (bands at 50 k-points) and 29 s (bands at 12 k-points) on 16 vCPUs.", "Our DFT code, r²SCAN single point with Berry-phase polarisation, 7 runs (20 atoms, 5×5×5 k-mesh, spin-polarised): 12 to 15 s each on 16 vCPUs (AMD EPYC), summing to 93 s.", "The learned potential PET-OMat, screening of polarisation-switching paths (20 atoms, 4 paths): 18 s on 4 vCPUs (Intel Xeon).", "Our DFT code, r²SCAN relaxation, with its SCF unconverged (20 atoms, 75 k-points, spin-polarised, 22 steps): 9.6 min on 16 vCPUs (AMD EPYC).", "Our DFT code, r²SCAN relaxation (20 atoms, 75 k-points, spin-polarised, 22 steps): 18 min on 32 vCPUs (AMD EPYC).", "Together these used 14 vCPU-hours."]}}